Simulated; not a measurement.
{"step": "AlBrI* → AlI* + Br*", "face": "Al₃Sc(111)", "about": "Part of a network of reactions for the thermal atomic layer deposition of Al3Sc on itself. The slab was cut from the crystal at rev-vdW-DF2's lattice (a = 4.094 Å), and is 7.3 Å thick, with its lowest 50% of atoms held and Al and Sc outermost. In rev-vdW-DF2 it had the lowest surface energy of 9 endings of 5 low-index faces that aren't polar, each in its smallest cell, at chemical potentials midway between those of the film's equilibria with its two neighbouring solids. In rev-vdW-DF2's tests of this slab with Cl, CO and an adatom, a finer k-mesh than the energies' moved an energy of adsorption by up to 0.03 eV (2.3%), a wider cell (where the site was the same) by 0.04 eV (2.8%), and more held layers by 0.11 eV (7.6%), where the percentages are of those energies' mean size.", "method": "Plane-wave PAW DFT in our DFT code. rev-vdW-DF2 made the structures and vibrations, from starts that learned potentials proposed, and r²SCAN+rVV10, optB88-vdW and RPBE are single points on those structures. optB88-vdW is close kin to rev-vdW-DF2, so their agreement shows little, and RPBE has no dispersion, so it binds large fragments too weakly. A star marks what is adsorbed. Each fragment is alone in its cell on a clean face, where a film that grows is crowded and rough. Energies are electronic, with no zero-point energy unless they say so. The slab is Al48Sc16, with its lowest 32 atoms held, in a cell of 1.16 nm² by 25 Å, with a dipole correction. Its k-mesh is 2×2 shifted for structures and 3×3 shifted for energies, which are extrapolated from a Gaussian smearing of 0.2 eV. Each energy had a search for lower electronic states. rev-vdW-DF2's also tested for a magnet, and the other methods have spin only where it found one. Wavenumbers are with the slab held still, so by the reduced mass the stretch of a bond to one of its atoms is too low, by up to about half where that atom is much the lighter. Reactants and products are each at their lowest found, and apart, from runs that aren't among those timed here. Atoms count as bonded within 1.22 times the sum of their covalent radii plus 0.1 Å, and hollows of different stacking aren't told apart.", "search": "The learned potential PET-MAD began 18 scans and 40 guesses with the bonds half made, and refined the lowest, which it also tried at 24 other places. Another learned potential climbed from 32 copies of the lowest tops. DFT tried 4 of the lowest paths, and a lower one may exist. Moves between sites and conformers are taken to be faster than the step. One calculator jumped between all these structures, which is the likely cause of any warning on its trajectory's energy.", "known_errors": ["Against 15 barriers of small molecules on Ru, Rh, Ir and NiAl, derived from measurements (three are those of functionals that match molecular beams, one of them RPBE), the mean absolute error was 0.41 eV (46% of the mean size) in rev-vdW-DF2, 0.50 (55%) in r²SCAN+rVV10, 0.35 (39%) in optB88-vdW and 0.16 (18%) in RPBE. On average rev-vdW-DF2 put the 7 from the gas 0.56 eV (77%) too low, the 5 splittings on the surface 0.29 eV (31%) too low and the 3 recombinations 0.28 eV (22%) too high. In rev-vdW-DF2, 29 differences between them of over 0.2 eV (0.87 on average) were 58% off, and 86% had the right sign. So rev-vdW-DF2 missed our pass mark (0.2 eV and 25%, with differences under 50% off and 85% right in sign). RPBE met it. Trends between faces are barely tested. No measured case had a halogen, a precursor or a large ligand, or was on Mo or a silicide.", "In all 26 whole reactions that were checked against tabulated enthalpies (of metal halides, carbonyls and RuO₄), all four methods put the way from the gaseous precursor to the film too far uphill, by a mean 1.6 to 1.9 eV a molecule (47% to 57% of the mean size). Their spread doesn't show this error, and how it's shared among the steps is unknown.", "A random 162 steps were searched again on PET-MAD alone, about three times as hard and from another seed. In rev-vdW-DF2 its top was over 0.1 eV lower (about 14% of a typical barrier) in 24, and that much higher in 11. Only 10 of the lower ones were converged saddles that lead to the products, and those were at most 0.5 eV lower.", "As a test of the program alone, VASP made r²SCAN+rVV10 single points on the same structures for 1099 steps of smaller fragments without spin. Its barriers differed from our DFT code's by a mean 0.004 eV (0.6% of their mean size), and by at most 0.03."], "outcome": "The top is a saddle that was converged on DFT's forces, with a negative curvature along its mode. DFT relaxations from its two sides gave the structures before and after it. Those could stop at 0.05 eV/Å, so either may be a shelf and no true minimum.", "top_above_the_reactants_eV": {"rev-vdW-DF2": 0.16, "r²SCAN+rVV10": 0.16, "optB88-vdW": 0.15, "RPBE": 0.12, "range": "0.04 eV, 27% of their mean size (0.01 eV without RPBE)"}, "reaction_energy_eV": {"rev-vdW-DF2": -0.12, "r²SCAN+rVV10": -0.21, "optB88-vdW": -0.1, "RPBE": -0.17, "range": "0.11 eV, 73% of their mean size (0.11 eV without RPBE)", "signs": "agree"}, "rates": {"about": "By transition-state theory, at kT/h over the highest in free energy of the top and the two sides, with no tunnelling, diffusion or count of equivalent paths. Where two fragments meet, a constant is per site, and is to be multiplied by both coverages. The adsorbate's atoms vibrate harmonically on a rigid slab, with imaginary modes and those under 50 cm⁻¹ raised to that, which understates the entropy of what is loosely bound.", "°C": [200, 300, 400], "forward": {"rev-vdW-DF2_zero_point_change_to_the_top_eV": -0.01, "rev-vdW-DF2_prefactor_over_the_top_at_300_°C_per_s": "2.7e+12", "log10_rate_constant_per_s": {"rev-vdW-DF2": [10.8, 11.1, 11.3], "r²SCAN+rVV10": [10.8, 11.1, 11.3], "optB88-vdW": [10.9, 11.2, 11.4], "RPBE": [11.2, 11.5, 11.6], "range": [0.4, 0.4, 0.3], "range_without_RPBE": [0.1, 0.1, 0.1]}}, "backward": {"rev-vdW-DF2_zero_point_change_to_the_top_eV": -0.01, "rev-vdW-DF2_prefactor_over_the_top_at_300_°C_per_s": "3.5e+12", "log10_rate_constant_per_s": {"rev-vdW-DF2": [9.6, 10.1, 10.5], "r²SCAN+rVV10": [8.7, 9.4, 9.9], "optB88-vdW": [10.0, 10.4, 10.7], "RPBE": [9.6, 10.1, 10.5], "range": [1.3, 1.0, 0.8], "range_without_RPBE": [1.3, 1.0, 0.8]}}}, "in_rev-vdW-DF2": {"apart": {"AlBrI*": "Al to 2 Al and 1 Sc; I to 1 Sc", "AlI*": "Al to 3 Al", "Br*": "Br to 2 Al and 1 Sc"}, "along_the_path": {"before": {"eV_against_the_top_on_the_structures_mesh": -0.18, "parting_Al1–Br2_Å": 2.42, "bonded": "Al to 2 Al and 1 Sc; Br to 1 Sc"}, "top": {"eV_against_the_top_on_the_structures_mesh": 0.0, "parting_Al1–Br2_Å": 3.19, "bonded": "Al to 3 Al and 1 Sc; Br to 1 Sc"}, "after": {"eV_against_the_top_on_the_structures_mesh": -0.24, "parting_Al1–Br2_Å": 4.46, "bonded": "Al to 3 Al; Br to 2 Al and 1 Sc"}}, "at_the_top": {"bonds_to_the_slab_Å": {"Al1–Al(s)": [2.59, 2.59, 2.81], "Al1–Sc(s)": [3.36], "Br2–Sc(s)": [2.54]}, "own_bonds_Å": {"Al1–I3": 2.51}, "bader_charge_e": -0.75, "bader_charges_e": {"Al1": 0.58, "Br2": -0.64, "I3": -0.69}, "work_function_eV": {"clean": 4.43, "with_it": 5.07}, "d_band_centre_of_the_bonded_atoms_when_clean_eV": 1.95, "largest_move_of_a_slab_atom_Å": 0.32, "wavenumbers_cm-1": "61i 15 20 27 55 91 162 172 392", "structure_Å": "Al1 0.00 0.00 1.81; Br2 2.66 -1.53 2.65; I3 -0.67 0.39 4.19; Sc(s) 2.52 -1.45 0.12; Al(s) -0.38 -1.62 -0.17; Al(s) -1.83 1.05 -0.05; Al(s) 1.21 1.14 -0.17"}}, "run_times": ["a search for a fragment's poses with the learned potential PET-MAD (67 atoms): 230 s on 16 vCPUs (AMD EPYC).", "a search for a step's saddles with the learned potential PET-MAD (67 atoms): 354 s on 16 vCPUs (AMD EPYC).", "rev-vdW-DF2 search for a saddle and its ends in our DFT code, with the learned potential PET-MAD choosing the steps, 2 runs (67 atoms): 242 to 488 s each on 16 vCPUs (AMD EPYC).", "rev-vdW-DF2 relaxation of a slab in our DFT code (64 atoms): 17 s on 16 vCPUs (AMD EPYC).", "rev-vdW-DF2 single point on a slab in our DFT code, with a search for lower electronic states, 3 runs (64 to 67 atoms): 14 to 118 s each on 16 vCPUs (AMD EPYC).", "r²SCAN+rVV10 single point on a slab in our DFT code, with a search for lower electronic states, 2 runs (64 to 67 atoms): 59 to 131 s each on 16 vCPUs (AMD EPYC).", "optB88-vdW single point on a slab in our DFT code, with a search for lower electronic states, 2 runs (64 to 67 atoms): 23 to 41 s each on 16 vCPUs (AMD EPYC).", "RPBE single point on a slab in our DFT code, with a search for lower electronic states, 2 runs (64 to 67 atoms): 12 to 29 s each on 16 vCPUs (AMD EPYC).", "searches for saddles and their ends with a learned potential, and not DFT (67 atoms): 19 s on one shared H100.", "rev-vdW-DF2 force constants of an adsorbate by finite differences in our DFT code (67 atoms): 157 s on 16 vCPUs (AMD EPYC)."]}